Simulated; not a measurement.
{"formula": "ThOSe", "space_group": "P4/nmm", "property": "relaxed structure and ground state", "method": {"name": "PBE0", "program": "dft", "in_general": "The crystal is relaxed with density functional theory in a plane-wave PAW code, using PBE0, a hybrid functional with a quarter of exact exchange, with spin. DFT starts from a learned potential's guess (PET-MAD or PET-OMat) where that lies near the starting structure, and from the starting structure too where the guess goes far. A few collinear magnetic orders are tried wherever a moment survives, and the relaxation keeps the starting symmetry unless such an order lowers it. All this is at 0 K, for perfectly ordered crystals, without zero-point energy, spin–orbit coupling, a Hubbard U or long-range dispersion forces. Here r²SCAN relaxes each crystal first and searches its magnetic orders. PBE0 then relaxes it again on a coarser k-mesh, and its energy is corrected to the usual mesh by the change that r²SCAN shows between the two. In HSE06, where we tested it, that leaves an error of about 2 meV per atom in an insulator, and up to 20 in a metal. Where both functionals give a crystal no moments and a gap of over 0.15 eV, and r²SCAN shows that the coarser mesh displaces its structure, that is corrected in the same way.", "caveats": ["PBE0 is meant for wide gaps. In our tests, those that it put under 5 eV were 0.5 eV too wide on average, though ZnO's and AgCl's were a little too narrow."]}, "notes": ["Thorium has no stable isotope, so this crystal is radioactive."], "values": {"volume_Å3_per_atom": 18.98, "density_g_per_cm3": 9.54, "formation_energy_eV_per_atom": -3.162, "band_gap_eV": 2.21, "least_direct_gap_eV": 2.21, "magnetic_order": "none"}, "structure": {"origin_choice": 2, "cell": {"a": 4.018, "c": 7.055}, "sites": [["Th", "2c", 0.25, 0.25, 0.1877], ["O", "2a", 0.75, 0.25, 0], ["Se", "2c", 0.25, 0.25, 0.6366]], "relaxed_in": "PBE0", "starting_structure": "a measured one from the Crystallography Open Database", "before_relaxation": {"space_group": "P4/nmm", "origin_choice": 2, "cell": {"a": 4.018, "c": 7.02}, "sites": [["Th", "2c", 0.25, 0.25, 0.1896], ["O", "2a", 0.75, 0.25, 0], ["Se", "2c", 0.25, 0.25, 0.6367]]}}, "measured": ["Measured at 100 K: a = 4.018 Å and c = 7.020 Å (Koscielski et al., Inorganic Chemistry, 2012; COD 4329800). The relaxed volume is 0.5% larger. In the measured cell, the relaxed fractional coordinates put every atom within 0.02 Å of its measured place."], "notes_on_the_results": {"notes": ["Relaxed ThOSe: space group P4/nmm, 6 atoms in the primitive cell, 18.98 Å³ per atom, 9.54 g/cm³", "Neighbours: Th has 4 O at 2.41 Å and 5 Se (4 at 3.10 and 1 at 3.17 Å) [1 more Se at 3.89 Å]. O has 4 Th at 2.41 Å. Se has 5 Th (4 at 3.10 and 1 at 3.17 Å). The shortest Th–Th distance is 3.88 Å.", "Formation energy: −3.162 eV per atom, from fcc Th (space group Fm-3m), O₂ molecules and trigonal Se (space group P3_121).", "Magnetism: no moments.", "r²SCAN had relaxed the crystal to 19.22 Å³ per atom.", "Band gap (PBE0): 2.21 eV, direct, at Γ. On this structure r²SCAN's gap is 1.17 eV, and direct. PBE0 is meant for wide gaps. In our tests, those that it put under 5 eV were 0.5 eV too wide on average, though ZnO's and AgCl's were a little too narrow."]}, "run_times": {"this_calculation": ["r²SCAN single point, 4 runs (6 atoms): from 4 s (75 k-points) to 10 s (384 k-points) on 4 vCPUs, summing to 28 s.", "r²SCAN relaxation (6 atoms, 72 k-points, 7 steps): 9 s on 4 vCPUs (AMD EPYC).", "PBE0 relaxation (6 atoms, 75 k-points, 5 steps): 20 s on 16 vCPUs (AMD EPYC).", "r²SCAN single point with band energies, 2 runs (6 atoms, 72 k-points): 5 s (bands at 3 k-points) and 6 s (bands at 63 k-points) on 4 vCPUs (AMD EPYC).", "PBE0 single point (6 atoms, 128 k-points): 29 s on 16 vCPUs (Intel Xeon).", "Together these used 16 vCPU-minutes."]}}